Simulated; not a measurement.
{"formula": "CeO2", "space_group": "Fm-3m", "property": "Seebeck coefficient against doping and temperature", "of": {"carriers": "electrons"}, "method": {"name": "Boltzmann equation at a constant relaxation time, on r²SCAN's bands with spin–orbit coupling", "program": "The DFT code and BoltzTraP2 26.3.1", "known_error": "In our only tests with gaps over 1 eV in r²SCAN, on three oxides and TiCoSb, whose gaps reach 2.2 eV, it fell short of all 14 measured coefficients, typically by a third."}, "notes": ["BoltzTraP2 interpolated the bands from 172 k-points that symmetry leaves distinct, and misses further points near the edges by about 1 meV.", "Each mass is that of one parabolic band with as many electrons and the same conductivity or Seebeck coefficient.", "While one sign of carrier conducts, the coefficient depends on how the relaxation time changes with energy, and not on its length. The second set of values has scattering in proportion to the density of states, which in doped crystals missed measurements by more, nearly always falling short, and sometimes had the wrong sign.", "Doping only moves the Fermi level in the static crystal's bands, which is crude at 10²¹ per cm³. Phonon drag and polarons are left out, and whether the crystal can be so doped or so heated isn't calculated.", "The remaining notes are on the crystal's structure and ground state.", "The gap in r²SCAN is typically 20 to 30% too narrow, by our tests."], "caution": "Some of these results are doubtful; see the notes after them.", "values": {"net_doping_per_cm3": [1e+18, 1e+19, 1e+20, 1e+21], "seebeck_coefficient_microvolt_per_K": {"300 K": [-896, -697, -499, -303], "600 K": [-940, -742, -544, -345], "900 K": [-960, -762, -564, -365]}, "seebeck_coefficient_with_scattering_by_density_of_states_microvolt_per_K": {"300 K": [-846, -647, -450, -260], "600 K": [-944, -746, -548, -351], "900 K": [-966, -769, -571, -372]}, "conductivity_over_relaxation_time_1e18_per_ohm_m_s": {"300 K": [0.0029, 0.029, 0.28, 2.8], "600 K": [0.0019, 0.019, 0.19, 1.9], "900 K": [0.0015, 0.015, 0.15, 1.5]}, "fermi_level_above_the_conduction_band_bottom_eV": {"300 K": [-0.21, -0.15, -0.09, -0.03], "600 K": [-0.48, -0.36, -0.24, -0.12], "900 K": [-0.75, -0.57, -0.4, -0.22]}, "conductivity_mass_in_electron_masses": {"300 K": [9.9, 9.9, 9.9, 10], "600 K": [15, 15, 15, 15], "900 K": [19, 19, 19, 19]}, "seebeck_mass_in_electron_masses": {"300 K": [23, 23, 23, 23], "600 K": [16, 16, 16, 16], "900 K": [12, 12, 12, 12]}, "highest_power_factor_over_relaxation_time_1e10_W_per_m_K2_s": {"300 K": 25, "600 K": 23, "900 K": 20}, "doping_at_that_power_factor_per_cm3": {"300 K": 1e+21, "600 K": 1e+21, "900 K": 1e+21}, "seebeck_coefficient_at_that_power_factor_microvolt_per_K": {"300 K": -303, "600 K": -345, "900 K": -365}, "gap_of_these_bands_eV": 2.12}, "structure": {"cell": {"a": 5.438}, "sites": [["Ce", "4a", 0, 0, 0], ["O", "8c", 0.25, 0.25, 0.25]], "relaxed_in": "r²SCAN", "starting_structure": "a measured one from the Crystallography Open Database"}, "ground_state": {"method": "r²SCAN", "program": "dft", "energy_above_hull_meV_per_atom": 0, "magnetic_order": "none"}, "notes_on_the_results": {"notes": ["The electrons are so heavy that they may hop rather than move in bands, which the calculation assumes.", "The bands have a gap of 2.12 eV, against a gap of 2.20 eV without spin–orbit coupling. r²SCAN puts empty f bands too low and filled ones too high, so these results would be unreliable if the narrow f bands of Ce lay near a band edge, which this calculation doesn't tell.", "Within 0.3 eV of their bottom, the conduction bands have minima at L (4 valleys), at W (6 valleys, 0.24 eV higher) and at X (3 valleys, 0.29 eV higher). Valleys with a barrier of under 15 meV between them count as one.", "The electrons are so heavy that their band is probably the f band of Ce, so these values are unreliable.", "The highest power factor is sought among the dopings of 10¹⁷ to 10²¹ per cm³ that give the coefficient the carriers' own sign, and leave the Fermi level within 0.5 eV of the gap. At 300, 600 and 900 K it is still rising at one of those limits."]}, "run_times": {"this_property": ["r²SCAN+SOC single point with band energies, 2 runs (3 atoms, 6×6×6 k-mesh): 11 s (bands at 45 k-points) and 24 s (bands at 167 k-points) on 4 vCPUs (AMD EPYC).", "BoltzTraP2, band interpolation and Boltzmann transport (3 atoms, 11 bands, 172 irreducible k-points): 21 s on 4 vCPUs (AMD EPYC).", "BoltzTraP2, band interpolation and search for valleys (3 atoms, 11 bands, 172 irreducible k-points): 4 s on 4 vCPUs (AMD EPYC).", "Together these used 4.0 vCPU-minutes."]}}